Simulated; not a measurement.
{"formula": "Ba2PtZn3", "space_group": "Fmmm", "property": "surface energy and work function", "of": {"face": "(1 1 1)", "termination": "2 Zn, with 2 Ba at 0.50 Å beneath it as cut"}, "method": {"name": "r²SCAN on a slab", "program": "dft", "known_error": "In our r²SCAN tests, work functions were 0.2 eV too low on average and up to 0.7 (37 faces of 16 crystals), and five elements' mean surface energies within 21% of measurement; compounds' are untested."}, "notes": ["The surface stress is rough: in our test on one face of a metal, it went from 0.8 to 1.9 N/m with the mesh and the thickness.", "The cut breaks 18.4 Ba–Zn (3.42 to 3.55 Å), 3.7 Ba–Pt (3.50 Å) and 3.7 Zn–Zn (2.67 Å) bonds per nm², for the two new faces together.", "The slab is bare and stoichiometric. A learned potential (PET-OMat) chose its cut and starting positions, from which r²SCAN relaxed it. A reconstruction may have been missed, and no other thickness was tried.", "The values leave out spin–orbit coupling."], "values": {"surface_energy_J_per_m2": 0.52, "work_function_eV": 2.67, "tensile_surface_stress_averaged_over_directions_N_per_m": 0.3, "outer_atoms_move_out_from_slab_middle_A": {"Zn": -0.22}}, "structure": {"cell": {"a": 9.132, "b": 9.164, "c": 15.494}, "sites": [["Ba", "8f", 0.25, 0.25, 0.25], ["Ba", "8g", 0.2433, 0, 0], ["Pt", "8i", 0, 0, 0.1641], ["Zn", "8i", 0, 0, 0.3292], ["Zn", "16m", 0, 0.2469, 0.0854]], "relaxed_in": "r²SCAN", "starting_structure": "a calculated one from the Alexandria database", "slab": {"atoms": 24, "thickness_A": 11.9, "surface_cell": {"a": 6.47, "b": 8.99, "gamma": 111.0}}}, "ground_state": {"method": "r²SCAN", "program": "dft", "energy_above_hull_meV_per_atom": 46, "magnetic_order": "none"}, "run_times": {"this_property": ["The learned potential PET-OMat, first guess at the structure, which DFT may not use (12 atoms): 7 s on 4 vCPUs (AMD EPYC).", "The learned potential PET-OMat, screening and relaxations of candidate slabs, 3 runs (at most 112 atoms): from 35 s (1 face) to 5.8 min (13 faces) on 16 vCPUs, summing to 7.4 min.", "r²SCAN relaxation in a fixed cell, 5 runs (cell with vacuum): from 29 s (36 atoms, 25 k-points, 4 steps) to 1.8 min (48 atoms, 16 k-points, 5 steps) on 16 vCPUs, summing to 5.7 min.", "r²SCAN single point, 9 runs: from 25 s (12 atoms, 693 k-points) to 1.9 min (48 atoms, 36 k-points, cell with vacuum) on 16 vCPUs, summing to 9.8 min.", "Together these used 6.1 vCPU-hours.", "These runs were for 5 cuts of its faces together."]}}